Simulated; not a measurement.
{"formula": "K2URuO6", "space_group": "Fm-3m", "property": "magnetic ground state among collinear orders", "method": {"name": "r²SCAN", "program": "dft", "known_error": "On oxides and halides that come out as metals without a U in our tests, it told rightly whether a magnet has a net moment or is an antiferromagnet in 25 of 44, and gave moments to 32 of 38 that have no magnetic order. Its competing phases and elements may have used any of our builds. Put on one zero, their energies agreed within 0.13 meV per atom in nine of ten, but about one magnetic run in fifty ended in another state."}, "notes": ["The moments are spins alone, and a site's is that within a sphere whose radius is about 0.4 of its atom's shortest bond. That holds only a third to three quarters of a 4d or 5d ion's spin.", "The values with spin–orbit coupling rest on a further run, with no atom moved and the spins started along c. All the others leave it out.", "Without a U, r²SCAN can turn an insulating oxide or halide with moments into a metal.", "The magnetic orders were compared without spin–orbit coupling, which is strong on Ru, and can change which is lowest.", "r²SCAN can give a metal moments that are too large, or that the real one lacks, and can choose the wrong order."], "caution": "Some of these results are doubtful; see the notes after them.", "values": {"magnetic_order": "antiferromagnetic", "kind_of_order_is_decided_in_this_method": true, "net_moment_μB_per_formula_unit": 0.0, "site_moments_μB": {"U": [0.07, -0.07], "Ru": [1.07, -1.07], "O": [0.11, -0.11, 0.03, -0.03]}, "with_spin_orbit": {"sizes_of_spin_moments_μB": {"Ru": 1.07}}, "without_it_on_the_same_k_points": {"sizes_of_spin_moments_μB": {"Ru": 1.07}}, "list_of_orders": [{"order": "spins opposed in half of the Ru–Ru pairs at 5.76 Å", "energy_meV_per_magnetic_atom": -15.6}, {"order": "the ground state's order (spins opposed in 2/3 of the Ru–Ru pairs at 5.76 Å)", "energy_meV_per_magnetic_atom": -9.5}, {"order": "parallel spins", "energy_meV_per_magnetic_atom": 0}, {"order": "spins opposed in 7/12 of the Ru–Ru pairs at 5.76 Å", "energy_meV_per_magnetic_atom": 0.5}]}, "structure": {"cell": {"a": 8.151}, "sites": [["K", "8c", 0.25, 0.25, 0.25], ["U", "4a", 0, 0, 0], ["Ru", "4b", 0.5, 0.5, 0.5], ["O", "24e", 0.2562, 0, 0]], "relaxed_in": "r²SCAN", "starting_structure": "a calculated one from the Alexandria database"}, "ground_state": {"method": "r²SCAN", "program": "dft", "energy_above_hull_meV_per_atom": 21}, "notes_on_the_results": {"notes": ["By their coarse meshes of k-points, the list's energies can be several meV off.", "Spins are opposed in 2/3 of the Ru–Ru pairs at 5.76 Å and in none at 8.15 Å. The spins form alternating (100) layers, 4.1 Å apart.", "This is the lowest state found from nine collinear starts. The list's distances and energies, per Ru, are from rougher runs with fewer k-points, on the structure relaxed from parallel spins. With the two compared states relaxed and with the full k-points, this state lies 44 meV per Ru below parallel spins. The order that is lowest in the list has no final run to set against this one, so the pattern of the opposed spins is in doubt. The list leaves out the state without moments, which lies at +316.", "The Ru ions lie on a symmetry axis and, by a rough count from the net moment, may have their d level partly filled. Uniform strains that split it led to no clearly lower state, but no run started from a Jahn–Teller distortion that alternates from ion to ion. So r²SCAN could have missed a gap that needs such a distortion, or an order of the orbitals or charges.", "In its magnetic order, a distortion shifts atoms by up to 0.05 Å, which is averaged out in the structure that is given. Before that averaging, Ru has 6 O (2 at 1.94 and 4 at 2.01 Å)."]}}